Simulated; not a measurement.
{"formula": "YRhSn", "space_group": "P-62m", "property": "surface energy and work function", "of": {"face": "(1 1 -2 1)", "terminations": ["RhSn, with Y at 0.48 Å beneath it as cut", "2 Rh, with 2 Y at 0.25 Å beneath it as cut"]}, "method": {"name": "r²SCAN on a slab", "program": "dft", "known_error": "In our r²SCAN tests, work functions were 0.2 eV too low on average and up to 0.7 (37 faces of 16 crystals), and five elements' mean surface energies within 21% of measurement; compounds' are untested."}, "notes": ["The surface stress is rough: in our test on one face of a metal, it went from 0.8 to 1.9 N/m with the mesh and the thickness.", "The slab's two sides differ, so its energy and stress are their means, and any pair of numbers is in the order of the terminations.", "The slab is bare and stoichiometric. A learned potential (PET-OMat) chose its cut and starting positions, from which r²SCAN relaxed it, with its middle held. A reconstruction may have been missed, and no other thickness was tried.", "The values leave out spin–orbit coupling."], "values": {"mean_surface_energy_J_per_m2": 1.2, "work_function_eV": [4.18, 3.77], "mean_tensile_surface_stress_averaged_over_directions_N_per_m": 1.6, "outer_atoms_move_out_from_slab_middle_A": [{"Rh": -0.19, "Sn": 0.09}, {"Rh": -0.27}]}, "structure": {"cell": {"a": 7.556, "c": 3.812}, "sites": [["Y", "3f", 0.4056, 0, 0], ["Rh", "1a", 0, 0, 0], ["Rh", "2d", "1/3", "2/3", 0.5], ["Sn", "3g", 0.7383, 0, 0.5]], "relaxed_in": "r²SCAN", "starting_structure": "a calculated one from the Materials Project", "slab": {"atoms": 36, "thickness_A": 10.7, "surface_cell": {"a": 8.46, "b": 8.46, "gamma": 101.3}}}, "ground_state": {"method": "r²SCAN", "program": "dft", "energy_above_hull_meV_per_atom": 0, "magnetic_order": "none"}, "notes_on_the_results": {"notes": ["The cut breaks 12.8 Y–Sn (3.15 to 3.30 Å), 10.0 Y–Rh (2.98 to 3.06 Å) and 7.1 Rh–Sn (2.75 to 2.83 Å) bonds per nm², for the two new faces together."]}, "run_times": {"this_property": ["The learned potential PET-OMat, first guess at the structure, which DFT may not use (9 atoms): 7 s on 4 vCPUs (Intel Xeon).", "The learned potential PET-OMat, screening and relaxations of candidate slabs, 3 runs (at most 112 atoms): from 32 s (1 face) to 3.7 min (11 faces) on 16 vCPUs (AMD EPYC), summing to 5.1 min.", "r²SCAN relaxation in a fixed cell, 4 runs (cell with vacuum): from 21 s (27 atoms, 25 k-points, 5 steps) to 2.9 min (36 atoms, 25 k-points, 7 steps) on 16 vCPUs, summing to 5.7 min.", "r²SCAN single point, 5 runs: from 34 s (27 atoms, 64 k-points, cell with vacuum) to 2.5 min (36 atoms, 60 k-points, cell with vacuum) on 16 vCPUs (Intel Xeon), summing to 6.6 min.", "r²SCAN single point, 3 runs (9 atoms): from 37 s (1,088 k-points) to 3.1 min (1,225 k-points) on 4 vCPUs (Intel Xeon), summing to 6.6 min.", "Together these used 5.1 vCPU-hours.", "These runs were for 4 cuts of its faces together."]}}